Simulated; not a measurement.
{"property": "core-level binding energies and their shifts (XPS)", "surface": "β-Si₃N₄(0001) with 6.0 F and 6.0 NH per nm²", "species": "HfF4 (hafnium tetrafluoride), adsorbed whole. Its Hf is bonded to 1 F of the surface.", "structure_from": "r²SCAN+rVV10 in our DFT code relaxed it, after a search with a learned potential. It's the lowest structure found in which the adsorbate stays whole, and its reactions, which may lead lower, weren't searched for. In that functional it lies at -0.77 eV from the clean slab and the free adsorbate.", "series": ["Core levels after adsorption of compounds of Hf on β-Si₃N₄(0001) with 6.0 F and 6.0 NH per nm², changing the ligands", "Core levels after adsorption of the compounds MF4 on β-Si₃N₄(0001) with 6.0 F and 6.0 NH per nm², changing the central atom M"], "slab": "The slab was cut from the bulk crystal, with five atomic planes. Its lowest layers are held at the bulk's places, and their cut bonds are capped with H. Its top was annealed with the learned potential PET-MAD-S 1.6, and r²SCAN+rVV10 then chose among several forms. Here its cell has 45 Si, 60 N, 27 H, 13 F and Hf in all, on 1.50 nm², which makes 0.67 of the added species per nm². The crystal's own narrow channels run straight through the slab, to its held back. Its lowest empty level lies at its back.", "definition": "A binding energy is the energy that takes one electron out of that atom's core shell, with the other electrons relaxed and the nuclei held, as in the main line of an X-ray photoelectron spectrum (XPS). It counts from the clean face's vacuum level, with the substrate's own lines held where they are on the clean face, as spectra are aligned in practice. A measured spectrum counts from the sample's Fermi level, and so lies several eV lower, so it's the distances between the lines here, the substrate's included, that compare with one. A shift is this line less the other, so that a positive one is a higher binding energy. Its initial-state part is the change in the depth of the shell's Kohn–Sham level without a hole, and its final-state part is the rest, which is negative where the hole is better screened. Satellites, multiplets and vibrations are left out.", "method": "Plane-wave PAW DFT in VASP 6.6.1, in r²SCAN, HSE06 and PBEsol, all on that one structure, with a cutoff of 450 eV, real-space projectors, Gaussian smearing of 0.05 eV, the Γ point, and the Coulomb kernel cut off across the vacuum. The PAW files are Si_GW, N_GW, H, F and Hf_sv_GW. Each energy is the difference of two self-consistent total energies, with and without the hole (ΔSCF). The hole is spherical and has no spin, and the rest of the core is frozen. The runs have no spin. The electron leaves the slab. Our own classical correction turns the thin slab, with a hole in every cell, into a thick solid with one hole. It treats the hole as a charge in a layered dielectric (after Komsa and Pasquarello, Phys. Rev. Lett. 110, 095505, 2013), whose permittivity is the slab's own answer to a field in r²SCAN. With a hole the bands' fillings are held, with few or no empty bands, so VASP's warnings of too few bands and of their order are expected. The energy is minimised until a step gains under 3 meV, or for at most 16 steps (twice, if those still gain over 30), in PBEsol from the ground state's orbitals, and then in each other functional from the last one's. That aims at the state which grows out of the ground state, though where the hole pulls an empty level down, electrons can drift into it. Charges are Bader's, from critic2, and count the hole's own. They're only a rough guide to a shift, since a hole makes its atom's basin swell, and the border between two atoms of one element moves easily. So a species' gain of Bader electrons overstates what the hole draws from the slab, most of all where its atom is bonded to the surface. A bond here is a distance within about 0.4 Å of the sum of two covalent radii.", "scale": "The calculation gives only differences, so each functional is made to match one measured line of each element, which no shift depends on: Hf 4f7/2 at 14.2 eV from the Fermi level in hafnium (as given by the X-Ray Data Booklet), with HSE06 made to match r²SCAN on HfCl4 gas instead; F 1s at 694.31 eV in HF gas (as given by Beach, 1985); N 1s at 405.52 eV in NH3 gas (as given by Jana and Herbert, 2023); Si 2p3/2 at 107.1 eV in SiH4 gas (our estimate from the 107.3 eV that Ozaki et al., 2016 give for Si 2p, which we take for the doublet's centre). ", "known_errors": "Our lab check was on OH, water and small molecules on oxides, half of them on TiO₂. r²SCAN missed 14 measured shifts between two lines of one element in one sample by 0.30 eV on average, or 11% of their mean size (HSE06 by 0.31 eV and PBEsol by 0.29 eV), and by 1.1 at most, and had the right sign in 14 of the 14 of 0.2 eV or more. It missed 4 distances between lines of unlike elements by 0.34 eV on average, or 0.16% (HSE06 by 0.26 eV and PBEsol by 0.53 eV), and by 0.5 at most. That met our own marks. It had no case like this one, with such a species on this sort of substrate, so these values' errors may be larger. A transition metal's own line in a compound is less sure: r²SCAN missed 6 measured shifts of Ti, Cr, Fe and Co between gases by 0.45 eV on average, or 18% (HSE06 by 0.30 eV). The scale of Hf is set in a metallic crystal, and carries over to other materials less well. On such scales r²SCAN's binding energies of gases were off from measurements by -0.1 to +0.1 eV for Sn, -1.2 to -0.3 eV for Ti, -1.1 to -0.3 eV for Cr, +0.3 to +0.4 eV for Fe and +0.2 to +0.9 eV for Co (at most 0.3%), and no other element was tested. A distance between such a line and another element's has that error too, and shifts between like compounds should be surer. On the molecules by which we chose the PAW files, r²SCAN's shifts differed on average from those of all-electron PySCF, whose whole core relaxes, by 0.04 eV for Hf (2%; 3 molecules; 0.25 eV in the final-state part alone), 0.03 eV for F (3%; 8 molecules; 0.01 eV in the final-state part alone), 0.04 eV for N (1%; 8 molecules; 0.02 eV in the final-state part alone) and 0.18 eV for Si (7%; 6 molecules; 0.11 eV in the final-state part alone). In tests on a few insulators and semiconductors, a line moved by 0.03 eV on average and 0.16 at most with the holes twice as far apart, at the same coverage (21 holes, in PBEsol); by 0.03 eV on average and 0.10 at most with a thicker slab (9 holes, in PBEsol); by 0.01 eV on average and 0.08 at most with a finer k-mesh (15 holes, in PBEsol); by 0.03 eV on average and 0.13 at most with a cutoff of 600 eV and exact projectors (9 holes, in r²SCAN). Between our thin slabs of one compound, the distance of the substrate's own lines from each other varies by up to about 0.4 eV (0.7 in SrTiO₃). No shift of a surface species from a free molecule was checked against measurements, and such a one also has the error of the face's vacuum level. The lines are for this coverage, and include the field of the species in the other cells. In three PBEsol tests outside metals, a quarter of the coverage moved a line by 0.14 to 0.37 eV, or 14 to 27% of the species' change to the vacuum level. A line also depends on its structure: bonds 0.02 Å shorter moved one molecule's Hf 4f by 0.22 eV.", "substrate": {"about": "Its own lines are of a hole on one atom near the clean slab's middle, which is only 4 Å under its outermost atoms, moved by their initial-state shifts to the mean of that element's atoms there.", "binding_energy_eV": {"Si 2p3/2": {"r²SCAN": 106.79, "HSE06": 106.86, "PBEsol": 106.63}, "N 1s": {"r²SCAN": 402.71, "HSE06": 402.8, "PBEsol": 402.81}}, "standard_deviation_of_those_atoms'_levels_in_r²SCAN_eV": {"Si": 0.01, "N": 0.11}, "electronic_permittivity_in_the_slab's_middle_in_r²SCAN": 4.0, "change_of_the_vacuum_level_from_the_clean_face's_in_r²SCAN_eV": 0.44}, "lines": [{"line": "Hf 4f7/2", "atom": "Hf1", "which_is": "Hf in HfF4, bonded to 4 F, and to F of the surface", "atoms_like_it_with_itself": 1, "bond_lengths_ang": {"F": [1.88, 1.91, 1.91, 1.91], "surface F": [2.31]}, "height_over_the_clean_face's_outermost_heavy_atom_ang": 2.2, "binding_energy_eV": {"r²SCAN": 23.79, "HSE06": 23.84, "PBEsol": 23.38}, "shifts": [{"from": "free HfF4's Hf bonded to 4 F", "eV": {"r²SCAN": -1.42, "HSE06": -1.44, "PBEsol": -1.48}, "initial-state_part_in_r²SCAN_eV": -0.39, "final-state_part_in_r²SCAN_eV": -1.03}], "in_r²SCAN": {"bader_charge_without_and_with_the_hole_e": [2.73, 3.0], "species'_gain_of_bader_electrons_with_the_hole": 0.08, "correction_for_the_hole's_images_already_included_eV": 2.47}}, {"line": "F 1s", "atom": "F2", "which_is": "F in HfF4, bonded to Hf", "atoms_like_it_with_itself": 4, "bond_lengths_ang": {"Hf": [1.91]}, "height_over_the_clean_face's_outermost_heavy_atom_ang": 2.0, "binding_energy_eV": {"r²SCAN": 691.0, "HSE06": 690.98, "PBEsol": 690.97}, "shifts": [{"from": "free HfF4's F bonded to Hf", "eV": {"r²SCAN": -1.6, "HSE06": -1.61, "PBEsol": -1.65}, "initial-state_part_in_r²SCAN_eV": -0.58, "final-state_part_in_r²SCAN_eV": -1.02}], "in_r²SCAN": {"bader_charge_without_and_with_the_hole_e": [-0.69, 0.06], "species'_gain_of_bader_electrons_with_the_hole": 0.05, "range_of_the_like_atoms'_initial-state_shifts_from_this_one_eV": [-0.08, 0.15], "correction_for_the_hole's_images_already_included_eV": 2.44}}, {"line": "F 1s", "atom": "F3", "which_is": "surface F bonded to Si, and to Hf of the species", "atoms_like_it_with_itself": 1, "bond_lengths_ang": {"Si": [1.63], "species Hf": [2.31]}, "height_over_the_clean_face's_outermost_heavy_atom_ang": -0.1, "binding_energy_eV": {"r²SCAN": 692.85, "HSE06": 692.8, "PBEsol": 692.68}, "in_r²SCAN": {"bader_charge_without_and_with_the_hole_e": [-0.86, -0.07], "correction_for_the_hole's_images_already_included_eV": 2.11}}], "agreement_of_the_functionals": {"shifts_whose_sign_they_agree_on": 2, "shifts_whose_sign_they_disagree_on": 0, "their_mean_span": "0.05 eV, or 4% of the shifts' mean size"}, "clean_face's_top_atoms'_binding_energies_in_r²SCAN_eV": ["F bonded to Si, 0.0 Å deep: 691.83"], "structure": {"about": "In Å, with z along the outward normal. The atoms with lines are numbered, and the rest of the species and the slab's nearest atoms follow.", "cell_ang": [[13.158, 0.0, 0.0], [-6.579, 11.395, 0.0], [0.0, 0.0, 23.0]], "atoms": ["Hf1 0.00 0.00 0.00", "F2 1.62 0.97 -0.27", "F3 0.10 0.23 -2.29", "F -1.64 0.87 -0.42", "F -0.07 -0.15 1.88", "F 0.01 -1.82 -0.57", "Si 1.12 0.25 -3.57", "H -0.65 -2.42 -2.65", "H -2.10 0.88 -2.68", "N 2.14 -1.10 -3.35", "N 0.15 0.27 -4.97", "N 2.05 1.65 -3.55", "H 2.48 1.91 -2.67", "N -2.03 1.40 -3.55", "N -0.20 -2.55 -3.55", "F 2.01 -3.50 -2.25", "Si -1.57 0.49 -4.92", "Si 1.49 -2.69 -3.51", "F 4.29 -0.03 -2.24", "F -2.29 -3.82 -2.24", "F -2.29 3.79 -2.25", "F -4.59 0.30 -2.25"]}, "run_times": ["the ground state of a slab in VASP, in PBEsol and then r²SCAN and then HSE06, with its answer to a field (146 atoms): 1,752 s on 16 vCPUs (AMD EPYC).", "a core hole of a slab in VASP, in PBEsol and then r²SCAN and then HSE06, 3 runs (146 atoms): 1,166 to 1,484 s each on 16 vCPUs (AMD EPYC, Intel Xeon)."]}